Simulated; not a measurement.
{"formula": "WMnB2", "space_group": "Amm2", "property": "magnetic ground state among collinear orders", "method": {"name": "r²SCAN", "program": "dft", "known_error": "On metals of V to Ni other than oxides and halides in our tests, it told rightly whether a magnet has a net moment or is an antiferromagnet in 82 of 96, made strong magnets' net moments 14% too large on average, and gave moments to 13 of 22 that have no magnetic order. Its competing phases and elements may have used any of our builds. Put on one zero, their energies agreed within 0.13 meV per atom in nine of ten, but about one magnetic run in fifty ended in another state."}, "notes": ["The moments are spins alone, and a site's is that within a sphere whose radius is about 0.4 of its atom's shortest bond.", "A label such as B2 counts that element's sites, in the structure's order.", "The values with spin–orbit coupling rest on a further run, with no atom moved and the spins started along c. All the others leave it out.", "Plain r²SCAN's moments in the antiferromagnetic metals that we tested were about right where the measured ones are large, but 1 to 2 μB too high where those are about 2 μB or less. Plain r²SCAN also gives moments, small or large, to many metals that have no magnetic order."], "caution": "Some of these results are doubtful; see the notes after them.", "values": {"magnetic_order": "antiferromagnetic", "kind_of_order_is_decided_in_this_method": true, "net_moment_μB_per_formula_unit": 0.0, "site_moments_μB": {"Mn": [2.6, -2.6], "B2": [0.03, -0.03]}, "with_spin_orbit": {"sizes_of_spin_moments_μB": {"Mn": 2.6}}, "without_it_on_the_same_k_points": {"sizes_of_spin_moments_μB": {"Mn": 2.61}}, "list_of_orders": [{"order": "the ground state's order (spins opposed in all of the Mn–Mn pairs at 3.02 Å, none at 3.11 Å, all at 4.33 Å and none at 4.35 Å)", "energy_meV_per_magnetic_atom": -48}, {"order": "spins opposed in half of the Mn–Mn pairs at 3.02 Å, none at 3.11 Å, half at 4.33 Å and none at 4.35 Å", "energy_meV_per_magnetic_atom": -4.2}, {"order": "parallel spins", "energy_meV_per_magnetic_atom": 0}, {"order": "spins opposed in none of the Mn–Mn pairs at 3.02 Å, none at 3.11 Å, none at 4.33 Å and all at 4.35 Å", "energy_meV_per_magnetic_atom": 61}]}, "structure": {"cell": {"a": 3.016, "b": 3.127, "c": 8.11}, "sites": [["W", "2a", 0, 0, 0], ["Mn", "2b", 0.5, 0, 0.2886], ["B", "2a", 0, 0, 0.7128], ["B", "2b", 0.5, 0, 0.5857]], "relaxed_in": "r²SCAN", "starting_structure": "a calculated one, made by putting other elements into a structure from the Materials Project or the Crystallography Open Database and relaxing it with the learned potential PET-OMat"}, "ground_state": {"method": "r²SCAN", "program": "dft", "energy_above_hull_meV_per_atom": 0}, "notes_on_the_results": {"notes": ["By their coarse meshes of k-points, the list's energies can be several meV off.", "Spins are opposed in all of the Mn–Mn pairs at 3.02 Å and in none at 3.13 Å. The spins form alternating (100) layers, 3.0 Å apart.", "This is the lowest state found from 12 collinear starts. The list's distances and energies, per Mn, are from rougher runs with fewer k-points, on the structure relaxed from parallel spins. With the two compared states relaxed and with the full k-points, this state lies 53 meV per Mn below parallel spins. The list leaves out further states, from +89 up."]}}